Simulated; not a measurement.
{"formula": "Mn4SiO7", "space_group": "P6_3", "property": "band gap", "method": {"name": "HSE06, without phonons or spin–orbit coupling", "program": "dft", "known_error": "In our tests on 44 magnetic insulators of 3d metals, HSE06 missed the measured gap, mostly an edge of absorption, by 0.7 eV on average, and was usually too wide."}, "notes": ["HSE06's band edges were sought on its k-mesh, at points where the ground state's bands lie at or near their edges, and where its own levels pointed to a narrower gap. So a place that symmetry doesn't fix is usually taken from those bands, and is only rough.", "Coordinates of k are in the reciprocal axes of the conventional cell.", "The remaining notes are on the crystal's structure and ground state.", "r²SCAN+U can choose the wrong magnetic order, or give one to a crystal that really has none."], "values": {"band_gap_eV": 2.43, "gap_type": "indirect, but nearly direct", "valence_top_at": "near k = (0.19, 0.19, 0.05)", "conduction_bottom_at": "near k = (0.33, 0.33, 0.2)", "least_direct_gap_eV": 2.45, "least_direct_gap_at": "near k = (0.19, 0.19, 0.05)", "sizes_of_the_largest_moments_within_atomic_spheres_μB": {"Mn": 4.17}}, "structure": {"cell": {"a": 8.024, "c": 4.876}, "sites": [["Mn", "2a", 0, 0, 0], ["Mn", "6c", 0.113, 0.4077, 0.4913], ["Si", "2b", "1/3", "2/3", 0.9261], ["O", "2b", "1/3", "2/3", 0.2594], ["O", "6c", 0.0505, 0.8461, 0.2506], ["O", "6c", 0.1296, 0.6244, 0.7867]], "relaxed_in": "r²SCAN+U (U = 1.7 eV on Mn)", "starting_structure": "a calculated one from the Materials Project"}, "ground_state": {"method": "r²SCAN+U", "program": "dft", "energy_above_hull_meV_per_atom": 44, "band_gap_eV": 1.51, "magnetic_order": "antiferromagnetic"}, "notes_on_the_results": {"notes": ["At their nearest, the two edges' k-points lie 0.29 Å⁻¹ apart."]}, "run_times": {"this_property": ["HSE06 single point with band energies (24 atoms, 45 k-points, bands at 9 k-points, spin-polarised): 2.2 min on 16 vCPUs (AMD EPYC)."]}}